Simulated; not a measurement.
{"formula": "SrAgCu2F8", "space_group": "I-4", "property": "magnetic moments under pressure", "method": {"name": "r²SCAN, from cells of slightly less and more volume with the shape and atoms relaxed, at 0 K", "program": "dft", "known_error": "In our tests of r²SCAN on three strongly magnetic metals, the net moment's fall with pressure was within 12% of the measured one in two of them, but three times too small in YFe₂, and in 29 crystals whose d ln m/d ln V was 1 or more, another meta-GGA found no magnetic order in half, and typically differed by a factor of two in the rest."}, "notes": ["The remaining notes are on the crystal's structure and ground state.", "Without a U, r²SCAN can turn an insulating oxide or halide with moments into a metal.", "r²SCAN can give a metal moments that are too large, or that the real one lacks, and can choose the wrong order."], "caution": "Some of these results are doubtful; see the notes after them.", "values": {"log_moment_slope_with_log_volume": 1.16, "hydrostatic_bulk_modulus_GPa": 45.0}, "structure": {"cell": {"a": 5.593, "c": 9.908}, "sites": [["Ag", "2a", 0, 0, 0], ["Sr", "2c", 0, 0.5, 0.25], ["Cu", "2b", 0, 0, 0.5], ["Cu", "2d", 0, 0.5, 0.75], ["F", "8g", 0.1109, 0.1963, 0.7701], ["F", "8g", 0.1424, 0.6999, 0.4766]], "relaxed_in": "r²SCAN", "starting_structure": "a calculated one from the Alexandria database"}, "ground_state": {"method": "r²SCAN", "program": "dft", "energy_above_hull_meV_per_atom": 105, "magnetic_order": "ferrimagnetic", "kind_of_order_is_decided_in_this_method": false}, "notes_on_the_results": {"notes": ["With 2% less and more volume (steps of 0.02 in ln V), and the shape and atoms relaxed, in the same magnetic order, the pressure changes by +0.96 and −0.84 GPa, which is a bulk modulus of 45.0 GPa. Each 1% of volume changes a by 0.06% and c by 0.88%.", "The integral of the spin density's size, which is 0.15 μB per atom, changes by −2.20% when squeezed and by +2.44% when stretched, so d ln m/d ln V is 1.16. The net moment doesn't change.", "Its elastic constants give a hydrostatic bulk modulus of 40.3 GPa instead, so the modulus and any slopes are rough.", "The remaining notes are on the crystal's structure and ground state.", "The magnetic order is undecided, since the lowest states are too close to rank with confidence."]}, "run_times": {"this_property": ["r²SCAN relaxation in a fixed cell, 5 runs (12 atoms, 600 k-points, spin-polarised): from 22 s (2 steps) to 62 s (3 steps) on 16 vCPUs, summing to 3.5 min."]}}